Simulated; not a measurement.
{"film": "amorphous Ga–Zn oxide (Ga:Zn = 1:1)", "defect": "one added H", "series": "Added H atoms in amorphous Ga–Zn oxide (Ga:Zn = 1:1), from site to site", "method": "Plane-wave PAW DFT in our DFT code, at the one k-point (¼, ¼, ¼) and at the film's own fixed lattice. r²SCAN found the structures, with the middle of a smooth cutoff at 330 eV in the searches and then at 540 eV. HSE06, DD-PBE0 and HISS are single points at those structures, at 510 eV. DD-PBE0 has 1/ε∞ = 0.306 of exact exchange, by the film's calculated ε∞, and HISS is a double range-separated hybrid. An even number of electrons was relaxed without spin, and then tested for a lower magnetic state in r²SCAN, but in the hybrids only at saddles with a narrow gap. \"HSE06, relaxed\" is no single point, but has each structure converged again in HSE06. At each charge DFT relaxed starting structures about the site, and for a full shell that stayed there a learned potential proposed more. The lowest form at the site was taken, which needn't be the lowest in the cell. Where hops were searched, it then settled, step by step, into any lower minimum that it reaches with its electrons kept, either over less than 0.2 eV or, if that minimum is no hop away, by a way no higher than its lowest hop. Values are for the settled form unless they say otherwise. H was searched throughout one sphere, of radius 3.5 Å about an O, so its forms lie at different places. At +1 it's a hydroxyl. At −1 it was searched as H⁻ on metal, and separately as a hydroxyl beside two electrons that metals trap within 4.2 Å of the H, and a level takes the lower of those in each method unless it says otherwise. That second search mostly began by drawing two metals together as the O between them made way. It had no learned potential, hops or settling, so how fast its form arises is unknown, and charge 0 wasn't started from it. A hop moves an O or H by over 1.5 Å to another site, or changes what an H is bonded to. It keeps any trapped electrons at every minimum and saddle on its way, and in r²SCAN has a barrier back of at least 0.15 eV. Its barrier is r²SCAN's highest saddle over the start, with no zero-point energy or correction for images. Where it has several, those within 0.1 eV of that one were tested too, and some lower ones, as where its prefactor is large. Its rate adds the waiting time over any of them that lengthens the wait by a quarter or more in some method. An untested one may still be the slowest. A rate is along that one way, and counts no time in any minimum but the start. A hop's end may fall further. A single hop may be undone, so these aren't the activation energies of diffusion. Climbing-image nudged elastic bands (NEBs) ran towards the likeliest neighbouring minima. A saddle was sought at each hump, and any that converged was relaxed down both sides, until saddles, or NEBs with no hump, joined the two ends, or a few rounds had run. The lowest hops found are given, with each sort of end in turn. Rates are from harmonic transition-state theory with quantum modes and no thermal expansion, times Skodje and Truhlar's tunnelling factor for a parabolic barrier. A prefactor is one saddle's rate divided by exp(−barrier/kT), so it includes the zero-point energy, which the barrier leaves out. Every method's rate has r²SCAN's prefactor, in which any other mode within 15 cm⁻¹ of zero counts as 15. The modes are the whole cell's, at the lower cutoff. Structures and charges are r²SCAN's. In, Ga and Zn count as bonded to O within 2.65, 2.35 and 2.5 Å, and to H within 2.45, 2.2 and 2.25. A bond to O is broken or made if it passes that by 0.15 Å on both sides. Coordinates are in Å from the O, the vacant site, the H or the middle of two H.", "film's_making": "The film is modelled by 8 cubic, periodic and stoichiometric cells of 162 atoms, with no surface and no hydrogen of their own. A learned potential cooled each from a melt, at 10 K/ps from 1,900 to 700 K, at no pressure. r²SCAN relaxed the cells to zero pressure, though a cube keeps a shear stress of about 1 GPa, and aged them: it put a vacancy (neutral, and +2) or a proton at each O, or a hydride beside each metal atom, relaxed, undid that and relaxed again, and kept any form that was over 0.04 eV lower with no O–O or metal–metal bond. A wider search can still find lower ones. A sputtered or ALD film isn't made so, and its structure may differ.", "known_errors": "At 34 sites r²SCAN's search was repeated with twice the effort and another seed. Of their 50 lowest barriers, 37 stayed within 0.05 eV. The rest moved by a median of 24%, and three several-fold, mostly as the defect began in another form. At the full cutoff and with opposite finite differences, 12 hops' r²SCAN prefactors moved by 0.08 of a decade (root mean square; 20%), but the harmonic approximation itself wasn't tested. Converged again in cells eight times as large, in r²SCAN at the lower cutoff, 61 barriers moved by 0.10 eV (root mean square; 12% of their mean), and most where the defect rearranges the film widely. Nine more had saddles whose filled level lay over r²SCAN's conduction edge or within 0.3 eV of it, and at least four of those ionised. Even with their electrons kept at the defect, the nine fell by 25% on average (17% in HSE06 at those structures), and two by over 75%. At the same structures, 31 r²SCAN barriers differed in VASP by 0.05 eV (root mean square; 6%). Against the RPA at the same structures, 36 barriers of defects with H were on average 12% lower in r²SCAN, and 7 to 8% in HSE06 and DD-PBE0, while HISS's scattered by 12%. For 24 of bare vacancies, the root mean square difference was 5% in HSE06 and DD-PBE0, 10% in r²SCAN and 14% in HISS. ", "lab_check": "We found no measurement of single hops in a film, or of H⁻'s, so only H⁺'s long-range diffusion was tested. For H⁺ in crystalline In₂O₃, HSE06's diffusivity at 450 °C was 6 times the measured one, within our bar of 30 times, but its activation energy was 44% (0.21 eV) too high, which misses our bar of 25%. In amorphous InGaZnO₄, HSE06's diffusivity (a geometric mean of eight cells) was off from four measured ones by a factor of 12 (from the logarithms' root mean square), within the bar of 30, being about 12 times too low at 100 °C and 19 times too high at 400. Its activation energy was 54% (0.44 eV) over the slope through those four, which misses the bar of 25%, and the other methods' were 46 to 68% over. The search was widened after the first comparison, in which HSE06 had a factor of 14 and 61%. The four are from one study, by way of a later paper's figure, of films rich in H whose ratio we took to be 1:1:1, and don't lie on one line: deuterium's slope up to 200 °C is 0.89 eV, and H's from 300 °C is 1.29. In crystalline ZnO, where we set no bar as measured slopes disagree, HSE06's diffusivity at 300 °C was about 85 times two measured ones, which traps may lower. Models of films' anneals and transistors' drift that were built on like calculations have missed their tests against measurements.", "cell": {"atoms": "Ga36 Zn36 O90", "side_Å": 12.53, "film's_density_g/cm³": 5.17}, "site": "cell 2, site 155, an O that was chosen at random, apart from its cell's others", "charges": [{"charge": "+1", "start": {"hydrogen_is": "a hydroxyl", "hydrogen": [{"nearest_O_Å": 1.035, "next_O_Å": 1.46, "between_those_O_Å": 2.49, "nearest_O's_metals": "Ga at 1.83 Å (4 O), Zn at 2.00 Å (4 O)", "Bader_charge_e": 0.62}]}, "search": "30 relaxations at neighbouring places, 67 NEBs and 93 saddles", "hops": [{"hop": "the proton moves to another O", "saddles_on_the_way": 2, "at_the_highest": "H turns on its O", "H_moves_Å": [3.09], "film's_change": {"furthest_move": "O by 0.69 Å", "move_over_0.5_Å": "2 O", "bonds_made": "1 Ga–O"}, "saddle": {"its_unstable_mode_moves_most": "H", "hydrogen": [{"nearest_O_Å": 0.979, "next_O_Å": 1.76, "between_those_O_Å": 2.68, "nearest_O's_metals": "Ga at 1.89 Å (4 O), Ga at 1.98 Å (5 O)", "Bader_charge_e": 0.61}], "atoms_within_3.5_Å_of_the_moving_H_xyz": "H 0.00 0.00 0.00; O -0.59 -0.72 0.31; O 0.64 1.16 -1.16; Zn -1.33 1.44 -0.72; Ga 0.76 -2.15 0.53; O 2.11 -0.85 0.80; Zn 2.37 0.35 -0.76; Ga -1.93 -0.45 1.62; O 1.19 -2.29 -1.34; O -2.57 1.19 0.94; O 1.03 1.67 2.44; Ga 2.20 0.32 2.21; O -0.27 -2.40 2.19; O -2.75 0.49 -1.71", "imaginary_wavenumber_cm⁻¹": 125}, "end": {"hydrogen_is": "a hydroxyl", "hydrogen": [{"nearest_O_Å": 0.983, "next_O_Å": 1.89, "between_those_O_Å": 2.87, "nearest_O's_metals": "Ga at 1.90 Å (4 O), Zn at 2.04 Å (5 O), Ga at 2.16 Å (6 O)", "Bader_charge_e": 0.6}]}, "end_over_the_start_eV": {"r²SCAN": 0.21, "HSE06": 0.24, "DD-PBE0": 0.25, "HISS": 0.29, "HSE06, relaxed": 0.24}, "barrier_eV": {"r²SCAN": 0.6, "HSE06": 0.62, "DD-PBE0": 0.61, "HISS": 0.59, "HSE06, relaxed": 0.62}, "barrier's_range_across_methods": {"eV": 0.03, "percent_of_their_mean": 5}, "zero-point_change_eV": 0.0, "other_saddles_that_slow_it": [{"over_r²SCAN's_highest_eV": {"r²SCAN": 0.0, "HSE06": 0.01, "DD-PBE0": 0.0, "HISS": -0.01}, "imaginary_wavenumber_cm⁻¹": 156, "zero-point_change_eV": 0.01, "prefactor_THz": {"100 °C": 4.6, "250 °C": 6.1, "400 °C": 7.4}}], "rates": {"100 °C": {"prefactor_THz": 3.9, "log10_of_the_rate_per_second": {"r²SCAN": 4.2, "HSE06": 3.9, "DD-PBE0": 4.1, "HISS": 4.4, "HSE06, relaxed": 3.9}, "range_in_decades": 0.6, "H's_rate_over_D's": 0.9}, "250 °C": {"prefactor_THz": 4.9, "log10_of_the_rate_per_second": {"r²SCAN": 6.6, "HSE06": 6.4, "DD-PBE0": 6.6, "HISS": 6.8, "HSE06, relaxed": 6.4}, "range_in_decades": 0.4, "H's_rate_over_D's": 0.9}, "400 °C": {"prefactor_THz": 5.7, "log10_of_the_rate_per_second": {"r²SCAN": 8.0, "HSE06": 7.9, "DD-PBE0": 8.0, "HISS": 8.1, "HSE06, relaxed": 7.8}, "range_in_decades": 0.3, "H's_rate_over_D's": 1.0}}, "notes": ["Its rates, and H's over D's (in r²SCAN), count the other saddle given too, while the barrier and the prefactor beside them are those of r²SCAN's highest alone. A height over it is from single points at both saddles, as the search left them, with spin tested only at a narrow gap. Relaxed HSE06 takes HSE06's."]}, {"hop": "the proton moves to another O", "saddles_on_the_way": 2, "H_moves_Å": [2.09], "film's_change": {"furthest_move": "Zn by 1.21 Å", "move_over_0.5_Å": "1 Zn and 1 Ga", "bonds_broken": "1 Zn–O", "bonds_made": "2 Ga–O and 1 Zn–O"}, "saddle": {"its_unstable_mode_moves_most": "H", "hydrogen": [{"nearest_O_Å": 1.216, "next_O_Å": 1.26, "between_those_O_Å": 2.47, "nearest_O's_metals": "Ga at 1.91 Å (5 O), Zn at 1.98 Å (5 O), Ga at 2.02 Å (6 O)", "Bader_charge_e": 0.61}], "atoms_within_3.5_Å_of_the_moving_H_xyz": "H 0.00 0.00 0.00; O 0.80 -0.26 0.88; O -0.94 0.23 -0.81; Zn -0.46 -1.48 -1.72; Zn 1.25 1.65 1.14; Zn -2.29 0.63 0.65; Ga -0.31 -0.46 2.42; O -0.98 1.29 1.95; O 0.24 -2.57 -0.20; Ga 1.95 -1.92 0.82; O -1.79 -1.51 1.79; Zn -1.02 1.23 -2.51; O 2.74 1.60 -0.19; Ga -1.21 -2.99 0.79", "imaginary_wavenumber_cm⁻¹": 914}, "end": {"hydrogen_is": "a hydroxyl", "hydrogen": [{"nearest_O_Å": 0.983, "next_O_Å": 1.96, "between_those_O_Å": 2.87, "nearest_O's_metals": "Zn at 2.01 Å (4 O), Zn at 2.06 Å (4 O), Zn at 2.18 Å (4 O)", "Bader_charge_e": 0.6}]}, "end_over_the_start_eV": {"r²SCAN": 0.39, "HSE06": 0.46, "DD-PBE0": 0.49, "HISS": 0.57, "HSE06, relaxed": 0.46}, "barrier_eV": {"r²SCAN": 0.65, "HSE06": 0.77, "DD-PBE0": 0.85, "HISS": 1.03, "HSE06, relaxed": 0.77}, "barrier's_range_across_methods": {"eV": 0.38, "percent_of_their_mean": 47}, "zero-point_change_eV": -0.19, "other_saddles_that_slow_it": [{"over_r²SCAN's_highest_eV": {"r²SCAN": -0.04, "HSE06": -0.07, "DD-PBE0": -0.12, "HISS": -0.23}, "imaginary_wavenumber_cm⁻¹": 39, "zero-point_change_eV": -0.04, "prefactor_THz": {"100 °C": 12.0, "250 °C": 12.0, "400 °C": 13.0}}], "rates": {"100 °C": {"prefactor_THz": 1600.0, "log10_of_the_rate_per_second": {"r²SCAN": 4.9, "HSE06": 3.7, "DD-PBE0": 3.2, "HISS": 1.3, "HSE06, relaxed": 3.7}, "range_in_decades": 3.6, "H's_rate_over_D's": 0.8}, "250 °C": {"prefactor_THz": 530.0, "log10_of_the_rate_per_second": {"r²SCAN": 7.2, "HSE06": 6.4, "DD-PBE0": 6.0, "HISS": 4.7, "HSE06, relaxed": 6.3}, "range_in_decades": 2.5, "H's_rate_over_D's": 0.9}, "400 °C": {"prefactor_THz": 310.0, "log10_of_the_rate_per_second": {"r²SCAN": 8.5, "HSE06": 7.9, "DD-PBE0": 7.5, "HISS": 6.6, "HSE06, relaxed": 7.8}, "range_in_decades": 1.9, "H's_rate_over_D's": 0.9}}, "notes": ["Its rates, and H's over D's (in r²SCAN), count the other saddle given too, while the barrier and the prefactor beside them are those of r²SCAN's highest alone. A height over it is from single points at both saddles, as the search left them, with spin tested only at a narrow gap. Relaxed HSE06 takes HSE06's."]}, {"hop": "the proton moves to another O", "saddles_on_the_way": 3, "H_moves_Å": [3.45], "film's_change": {"furthest_move": "Zn by 0.98 Å", "move_over_0.5_Å": "1 Zn and 1 O", "bonds_broken": "2 Zn–O", "bonds_made": "1 Ga–O and 2 Zn–O"}, "saddle": {"its_unstable_mode_moves_most": "H", "hydrogen": [{"nearest_O_Å": 1.172, "next_O_Å": 1.28, "between_those_O_Å": 2.42, "nearest_O's_metals": "Ga at 1.85 Å (4 O), Ga at 1.87 Å (4 O)", "Bader_charge_e": 0.63}], "atoms_within_3.5_Å_of_the_moving_H_xyz": "H 0.00 0.00 0.00; O -0.88 0.05 -0.77; O 0.76 -0.34 0.97; Ga -1.51 -1.52 -0.02; Zn 1.72 1.38 0.80; O 2.32 0.74 -1.01; Ga -0.04 -0.81 2.53; O -0.27 -2.72 -0.66; Ga -1.31 0.83 -2.41; O -1.59 -1.56 1.83; O 0.32 2.79 1.12; Zn 2.95 -0.88 -0.22; Ga 1.68 1.23 -2.66", "imaginary_wavenumber_cm⁻¹": 847}, "end": {"hydrogen_is": "a hydroxyl", "hydrogen": [{"nearest_O_Å": 0.994, "next_O_Å": 1.72, "between_those_O_Å": 2.69, "nearest_O's_metals": "Ga at 1.86 Å (4 O), Ga at 1.93 Å (5 O)", "Bader_charge_e": 0.62}]}, "end_over_the_start_eV": {"r²SCAN": 0.28, "HSE06": 0.3, "DD-PBE0": 0.31, "HISS": 0.37, "HSE06, relaxed": 0.3}, "barrier_eV": {"r²SCAN": 0.83, "HSE06": 0.89, "DD-PBE0": 0.95, "HISS": 1.08, "HSE06, relaxed": 0.9}, "barrier's_range_across_methods": {"eV": 0.25, "percent_of_their_mean": 26}, "zero-point_change_eV": -0.16, "other_saddles_that_slow_it": [{"over_r²SCAN's_highest_eV": {"r²SCAN": -0.09, "HSE06": -0.11, "DD-PBE0": -0.14, "HISS": -0.2}, "imaginary_wavenumber_cm⁻¹": 126, "zero-point_change_eV": -0.03, "prefactor_THz": {"100 °C": 8.8, "250 °C": 9.7, "400 °C": 11.0}}], "rates": {"100 °C": {"prefactor_THz": 2000.0, "log10_of_the_rate_per_second": {"r²SCAN": 2.9, "HSE06": 2.2, "DD-PBE0": 1.9, "HISS": 0.5, "HSE06, relaxed": 2.2}, "range_in_decades": 2.4, "H's_rate_over_D's": 1.0}, "250 °C": {"prefactor_THz": 670.0, "log10_of_the_rate_per_second": {"r²SCAN": 5.8, "HSE06": 5.3, "DD-PBE0": 5.0, "HISS": 4.1, "HSE06, relaxed": 5.3}, "range_in_decades": 1.6, "H's_rate_over_D's": 1.0}, "400 °C": {"prefactor_THz": 400.0, "log10_of_the_rate_per_second": {"r²SCAN": 7.4, "HSE06": 7.1, "DD-PBE0": 6.8, "HISS": 6.2, "HSE06, relaxed": 7.0}, "range_in_decades": 1.3, "H's_rate_over_D's": 1.0}}, "notes": ["Its rates, and H's over D's (in r²SCAN), count the other saddle given too, while the barrier and the prefactor beside them are those of r²SCAN's highest alone. A height over it is from single points at both saddles, as the search left them, with spin tested only at a narrow gap. Relaxed HSE06 takes HSE06's."]}], "notes": ["It also shifts to and from a neighbouring place, over less than 0.2 eV and with too low a barrier back to count as a hop."]}, {"charge": "−1", "start": {"hydrogen_is": "H on metal", "hydrogen": [{"nearest_O_Å": 2.532, "its_metals": "Ga at 1.56 Å (3 O)", "Bader_charge_e": -0.39}]}, "search": "22 relaxations at neighbouring places, 19 NEBs and 23 saddles", "ionising": "It can give electrons to the conduction band, as it becomes a hydroxyl. In r²SCAN the lowest such way found has its top 2.10 eV over the start. That is only an upper bound, and has no rate, since the band lies well over its true edge at this k-point.", "hops": [{"hop": "from H on metal to a hydroxyl", "saddles_on_the_way": 1, "H_moves_Å": [1.18], "film's_change": {"furthest_move": "O by 0.44 Å"}, "saddle": {"its_unstable_mode_moves_most": "H", "hydrogen": [{"nearest_O_Å": 1.308, "next_O_Å": 2.71, "between_those_O_Å": 2.77, "nearest_O's_metals": "Ga at 1.90 Å (4 O), Zn at 2.01 Å (4 O), Zn at 2.10 Å (4 O)", "its_metals": "Ga at 1.87 Å (3 O)", "Bader_charge_e": 0.17}], "atoms_within_3.5_Å_of_the_moving_H_xyz": "H 0.00 0.00 0.00; O -0.76 -1.02 -0.31; Ga 0.64 1.69 0.48; Ga -1.31 -0.52 -2.06; Zn -2.38 -0.70 0.99; Zn -0.23 -2.56 0.87; O -1.86 1.18 -1.57; O 1.07 -1.74 2.04; O -0.59 3.00 -0.15; Zn 3.05 0.53 -0.52; O 0.71 2.12 2.33; O 2.45 -0.38 -2.13; Zn -2.79 1.86 0.02; O 2.43 2.32 -0.11; Ga -0.73 2.62 -2.11; Ga 1.50 -1.94 -2.44; O -0.08 -1.36 -3.18; O -2.80 1.01 1.78", "imaginary_wavenumber_cm⁻¹": 1255}, "end": {"hydrogen_is": "a hydroxyl", "hydrogen": [{"nearest_O_Å": 1.003, "next_O_Å": 2.69, "between_those_O_Å": 2.74, "nearest_O's_metals": "Ga at 2.05 Å (5 O), Zn at 2.06 Å (4 O), Zn at 2.18 Å (4 O)", "Bader_charge_e": 0.52}], "trapped_electrons": {"of_the_highest_filled_level": "Ga with 3 O has 28% (and gains 0.94 e)"}}, "end_over_the_start_eV": {"r²SCAN": 0.59, "HSE06": 0.64, "DD-PBE0": 0.75, "HISS": 1.01, "HSE06, relaxed": 0.58}, "barrier_eV": {"r²SCAN": 0.84, "HSE06": 0.93, "DD-PBE0": 1.03, "HISS": 1.25, "HSE06, relaxed": 0.93}, "barrier's_range_across_methods": {"eV": 0.4, "percent_of_their_mean": 40}, "zero-point_change_eV": -0.11, "rates": {"100 °C": {"prefactor_THz": 600.0, "log10_of_the_rate_per_second": {"r²SCAN": 3.4, "HSE06": 2.2, "DD-PBE0": 0.8, "HISS": -2.0, "HSE06, relaxed": 2.2}, "range_in_decades": 5.4, "H's_rate_over_D's": 3.2}, "250 °C": {"prefactor_THz": 190.0, "log10_of_the_rate_per_second": {"r²SCAN": 6.2, "HSE06": 5.3, "DD-PBE0": 4.3, "HISS": 2.3, "HSE06, relaxed": 5.3}, "range_in_decades": 3.9, "H's_rate_over_D's": 2.2}, "400 °C": {"prefactor_THz": 120.0, "log10_of_the_rate_per_second": {"r²SCAN": 7.8, "HSE06": 7.1, "DD-PBE0": 6.3, "HISS": 4.7, "HSE06, relaxed": 7.1}, "range_in_decades": 3.0, "H's_rate_over_D's": 1.9}}, "notes": ["At the end, in r²SCAN, the highest filled level lies over the conduction edge or within 0.3 eV of it, so in a larger cell the band may take its electrons."]}, {"hop": "H moves among the metals", "saddles_on_the_way": 2, "at_the_highest": "a rearrangement on the way", "H_moves_Å": [2.17], "film's_change": {"furthest_move": "O by 0.92 Å", "move_over_0.5_Å": "1 O and 1 Ga", "bonds_broken": "1 Zn–O", "bonds_made": "2 Ga–O"}, "saddle": {"its_unstable_mode_moves_most": "H", "hydrogen": [{"nearest_O_Å": 2.668, "its_metals": "Zn at 1.58 Å (3 O)", "Bader_charge_e": -0.39}], "atoms_within_3.5_Å_of_the_moving_H_xyz": "H 0.00 0.00 0.00; Zn -1.08 -0.83 0.81; Ga 1.36 2.12 0.02; O 1.25 1.60 1.74; Zn -0.70 1.32 2.27; O -2.40 0.67 1.09; O 0.16 -2.09 -1.74; O -0.08 2.54 -1.00; O -1.30 0.58 -2.34; Zn -2.40 1.11 -0.78; O -0.37 -0.66 2.83; O 1.48 -2.33 1.20; Zn 0.17 -3.05 -0.11; O -1.46 -2.67 1.10; Ga -0.87 -1.13 -2.92; Zn 2.72 0.38 1.88", "imaginary_wavenumber_cm⁻¹": 32}, "end": {"hydrogen_is": "H on metal", "hydrogen": [{"nearest_O_Å": 2.433, "its_metals": "Zn at 1.63 Å (3 O), Zn at 1.82 Å (4 O)", "Bader_charge_e": -0.41}]}, "end_over_the_start_eV": {"r²SCAN": 1.03, "HSE06": 1.05, "DD-PBE0": 1.07, "HISS": 1.14, "HSE06, relaxed": 1.05}, "barrier_eV": {"r²SCAN": 1.23, "HSE06": 1.29, "DD-PBE0": 1.34, "HISS": 1.44, "HSE06, relaxed": 1.3}, "barrier's_range_across_methods": {"eV": 0.21, "percent_of_their_mean": 16}, "zero-point_change_eV": -0.04, "rates": {"100 °C": {"prefactor_THz": 16.0, "log10_of_the_rate_per_second": {"r²SCAN": -3.5, "HSE06": -4.3, "DD-PBE0": -4.8, "HISS": -6.3, "HSE06, relaxed": -4.3}, "range_in_decades": 2.8, "H's_rate_over_D's": 1.2}, "250 °C": {"prefactor_THz": 13.0, "log10_of_the_rate_per_second": {"r²SCAN": 1.2, "HSE06": 0.6, "DD-PBE0": 0.2, "HISS": -0.8, "HSE06, relaxed": 0.6}, "range_in_decades": 2.0, "H's_rate_over_D's": 1.1}, "400 °C": {"prefactor_THz": 11.0, "log10_of_the_rate_per_second": {"r²SCAN": 3.8, "HSE06": 3.4, "DD-PBE0": 3.1, "HISS": 2.2, "HSE06, relaxed": 3.4}, "range_in_decades": 1.6, "H's_rate_over_D's": 1.1}}}]}], "note_on_the_runs": "A run of rough relaxations has up to four, with the time of all and the steps of the longest.", "run_times": ["rough r²SCAN relaxations of a search, in our DFT code, 15 runs (163 atoms): 135 to 1,553 s each on 4 vCPUs (AMD EPYC, Intel Xeon).", "rough r²SCAN bands, with their saddles and descents, in our DFT code, 65 runs (163 atoms): 221 to 6,552 s each on 4 vCPUs (AMD EPYC, Intel Xeon).", "rough r²SCAN bands, with their saddles and descents, in our DFT code, 21 runs (163 atoms): 148 to 2,510 s each on 8 vCPUs (AMD EPYC, Intel Xeon).", "r²SCAN saddle search and single point, in our DFT code, 6 runs (163 atoms): 166 to 821 s each on 8 vCPUs (AMD EPYC, Intel Xeon).", "single points in HSE06, DD-PBE0, HISS, with the search for lower states, in our DFT code, 6 runs (163 atoms): 40 to 56 s each on one H100.", "HSE06 saddle search and single point, in our DFT code, 3 runs (163 atoms): 28 to 36 s each on one H100.", "r²SCAN relaxation and single point, in our DFT code, 5 runs (163 atoms): 122 to 823 s each on 8 vCPUs (AMD EPYC, Intel Xeon).", "HSE06 relaxation and single point, in our DFT code, 4 runs (163 atoms): 22 to 27 s each on one H100.", "the whole cell's rough r²SCAN force constants, by finite differences, in our DFT code, 7 runs (163 atoms): 163 to 188 s each on one H100.", "single points in HSE06, DD-PBE0, HISS, with the search for lower states, in our DFT code, 4 runs (163 atoms): 592 to 1,375 s each on 16 vCPUs (AMD EPYC, Intel Xeon).", "HSE06 relaxation and single point, in our DFT code (163 atoms): 403 s on 16 vCPUs (AMD EPYC).", "the whole cell's rough r²SCAN force constants, by finite differences, in our DFT code, 3 runs (163 atoms): 2,993 to 3,933 s each on 16 vCPUs (AMD EPYC).", "HSE06 saddle search and single point, in our DFT code, 2 runs (163 atoms): 542 to 695 s each on 16 vCPUs (AMD EPYC).", "single points in r²SCAN, HSE06, DD-PBE0, HISS, with the search for lower states, in our DFT code, 6 runs (163 atoms): 40 to 62 s each on one H100."]}